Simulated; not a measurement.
{"formula": "RhNb4S8", "space_group": "P6_3/mmc", "property": "band gap", "method": {"name": "HSE06, without phonons or spin–orbit coupling", "program": "dft", "known_error": "In our tests HSE06 closed several narrow gaps, of up to 0.3 eV, and an optical one of 0.75 eV. A zero can also be false where the real crystal has a lower symmetry."}, "notes": ["The calculation keeps the crystal's symmetry, so it could miss a gap that needs orbitals or charges to order, or atoms to pair."], "values": {"band_gap_eV": 0.0}, "structure": {"cell": {"a": 6.685, "c": 11.998}, "sites": [["Rh", "2a", 0, 0, 0], ["Nb", "2b", 0, 0, 0.25], ["Nb", "6h", 0.4921, 0.9842, 0.25], ["S", "4f", "1/3", "2/3", 0.1154], ["S", "12k", 0.1664, 0.3328, 0.6214]], "relaxed_in": "r²SCAN", "starting_structure": "a guess, made by putting other elements into another crystal's structure, and relaxing or resizing it with learned potentials"}, "ground_state": {"method": "r²SCAN", "program": "dft", "energy_above_hull_meV_per_atom": 0, "band_gap_eV": 0.0, "magnetic_order": "none"}, "run_times": {"this_property": ["HSE06 single point with band energies (26 atoms, 48 k-points, bands at 8 k-points): 1.7 min on 16 vCPUs (Intel Xeon).", "HSE06 single point (26 atoms, 48 k-points): 57 s on 16 vCPUs (Intel Xeon).", "Together these used 42 vCPU-minutes."]}}